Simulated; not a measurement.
{"material": "W(110) on Mg-ended KMgF₃(001) (cubic perovskite structure)", "family": "metal films on oxides and halides", "design": {"metal": "W(110)", "substrate": "KMgF3(001):Mg"}, "interface": "W(110) on Mg-ended KMgF₃(001) (cubic perovskite structure)", "metal_structure": "bcc", "model": "A clean film on a clean face, at 0 K. It is strained to a common cell with at least six of its atoms to a layer, and never to a smaller one or a multiple of that, even where the two lattices match, so it usually meets the face at many different sites. The work of adhesion is the work to part them, or twice the metal's surface energy if that is less. The contact angle follows from it by the Young–Dupré equation.", "method": "r²SCAN+rVV10 with PAW at 450 eV, in the DFT code. The learned potential PET-MAD searched for the face's reconstruction and the film's placing, and DFT relaxed the lowest that it found, with the ceramic's lower half held and the film's outer layers rigid. There is no dipole correction. Each material's crystal and surface energy, and an insulator's band edges, were calculated once beforehand, and aren't among this design's timed runs.", "check_against_measurements": {"summary": "The work of adhesion was compared with published wetting, mostly read at second hand (Harding 1970, Ogino 1973, Li 1992, Gladkikh 2015, and others). Nearly all is of liquid drops, whose works were divided by 0.78, the median ratio of the liquids' measured tensions to the calculated surface energies. On 46 pairs, changes were 0.73 J/m² off, against 0.84 for predicting none, but changes of substrate alone were no better than predicting none, and Fe, Co and Ni on silica came out about 1 J/m² too low. So the least change is supported only for a change of metal. A single contact angle, fitted to all pairs, does better, at 0.60. Pairs that reacted in the laboratory were left out, though some are allowed here, such as Ti on MgO. The angle was not scored, and the height and the barrier are unchecked. Three pairs that were found later, on Y₂O₃ and BaTiO₃, were missed by 0.4 to 0.6 J/m², and leave those figures nearly as they are. Only 16 of the listed crystals were compared, so the rest are unchecked, as are films of Sb, Bi and compounds.", "properties": {"work of adhesion": {"bar": "missed, with an error in a change of 0.73 J/m² where at most 0.45 was allowed, and 73% of signs right where 80% were needed", "least_change_taken_as_resolved": "0.8 J/m²"}}, "failed": {"a work of adhesion's change between two substrates": "an error in a change of 0.68 J/m², against a bar of 0.45 and 0.60 for predicting no change"}}, "warnings": ["This face's ending names its highest atoms, or an ionic crystal's highest cation, which needn't make up its whole outer plane."], "caution": "Some of these results are doubtful; see the notes after them.", "work_of_adhesion_J_per_m2": 0.57, "work_to_part_J_per_m2": 0.57, "work_to_part_before_sides_relax_J_per_m2": 0.86, "work_to_part_by_PET_MAD_J_per_m2": 0.16, "given_back_as_sides_relax_J_per_m2": {"film": 0.09, "ceramic": 0.19}, "contact_angle_degrees": 149, "metal_surface_energy_J_per_m2": 3.91, "ceramic_surface_energy_mean_of_both_faces_J_per_m2": 0.71, "first_layer_above_highest_ceramic_atom_angstrom": 2.42, "first_layer_to_nearest_ceramic_atom": {"W–K": {"least_angstrom": 5.0, "mean_angstrom": 5.19, "film_atoms": 9, "film_atoms_near_the_least": 6, "near_means_within_angstrom": 0.35}, "W–F": {"least_angstrom": 2.27, "mean_angstrom": 3.11, "film_atoms": 9, "film_atoms_near_the_least": 2, "near_means_within_angstrom": 0.35}, "W–Mg": {"least_angstrom": 3.11, "mean_angstrom": 3.39, "film_atoms": 9, "film_atoms_near_the_least": 7, "near_means_within_angstrom": 0.35}}, "in_the_top_angstrom_of_a_cell_of_the_bare_face": "2 F and 1 Mg", "area_angstrom2": 62.8, "film_principal_strains": [0.0234, -0.0352], "angle_as_laid_between_film_shortest_in_plane_bond_and_face_shortest_repeat_degrees": 0.0, "k_mesh": [3, 3, 1], "electron_barrier_with_HSE06_edges_eV": 4.3, "ceramic_HSE06_gap_on_its_mesh_eV": 9.72, "barrier_range_over_the_middle_atoms_eV": 0.3, "barrier_definition": "The bulk's HSE06 conduction edge, lined up on the electrostatic potential at the slab's middle atoms, less the slab's r²SCAN+rVV10 Fermi level. The range is the span of those atoms' line-ups. That span is between single sites of a thin, relaxed slab, and isn't the mean's error. In 173 test designs the innermost atoms alone moved the mean by at most about 0.25 eV.", "bulk_HSE06_and_r2SCAN_edges_seconds_on_16_CPUs": 21, "crystals": ["KMgF₃ is indexed in Pm-3m, with a = 3.962 Å, as DFT relaxed it. It started from the Crystallography Open Database's entry 9006966, which PET-MAD relaxed first."], "structure_relaxed_by_PET_MAD": {"cell_angstrom": [[7.924, 0.0, 0.0], [0.0, 7.924, 0.0], [0.0, 0.0, 30.538]], "elements": ["K", "K", "K", "K", "F", "F", "F", "F", "Mg", "Mg", "Mg", "Mg", "F", "F", "F", "F", "F", "F", "F", "F", "K", "K", "K", "K", "F", "F", "F", "F", "Mg", "Mg", "Mg", "Mg", "F", "F", "F", "F", "F", "F", "F", "F", "K", "K", "K", "K", "F", "F", "F", "F", "Mg", "Mg", "Mg", "Mg", "F", "F", "F", "F", "F", "F", "F", "F", "W", "W", "W", "W", "W", "W", "W", "W", "W", "W", "W", "W", "W", "W", "W", "W", "W", "W", "W", "W", "W", "W", "W", "W", "W", "W", "W", "W", "W", "W", "W", "W", "W", "W", "W", "W"], "positions_angstrom": [[0.0, 7.924, 5.567], [0.0, 3.962, 5.567], [3.963, 7.924, 5.567], [3.963, 3.962, 5.567], [1.981, 1.981, 5.5], [1.981, 5.943, 5.5], [5.943, 1.981, 5.5], [5.943, 5.943, 5.5], [1.981, 1.981, 7.466], [1.981, 5.943, 7.466], [5.943, 1.981, 7.466], [5.943, 5.943, 7.466], [0.0, 1.981, 7.494], [0.0, 5.943, 7.494], [3.962, 1.981, 7.494], [3.962, 5.943, 7.494], [1.981, 0.0, 7.494], [1.981, 3.962, 7.494], [5.943, 0.0, 7.494], [5.943, 3.962, 7.494], [0.0, 0.0, 9.465], [0.0, 3.962, 9.465], [3.962, 0.0, 9.465], [3.962, 3.962, 9.465], [1.981, 1.981, 9.465], [1.981, 5.943, 9.465], [5.943, 1.981, 9.465], [5.943, 5.943, 9.465], [1.974, 1.972, 11.448], [1.982, 5.946, 11.431], [5.953, 1.99, 11.461], [5.938, 5.932, 11.446], [-0.004, 1.975, 11.432], [-0.007, 5.943, 11.463], [3.968, 1.975, 11.542], [3.964, 5.943, 11.467], [1.984, -0.001, 11.448], [1.986, 3.956, 11.477], [5.94, 0.002, 11.542], [5.937, 3.958, 11.443], [0.002, -0.036, 13.419], [0.052, 3.989, 13.389], [3.942, -0.031, 13.437], [3.936, 3.968, 13.428], [1.83, 1.932, 13.468], [1.956, 5.973, 13.426], [6.113, 2.129, 13.528], [5.941, 5.808, 13.476], [2.034, 1.973, 15.428], [1.952, 5.924, 15.395], [5.896, 1.95, 15.456], [5.924, 5.969, 15.427], [0.001, 2.073, 15.951], [-0.032, 5.811, 15.415], [3.974, 1.943, 15.203], [3.942, 5.969, 15.382], [1.93, -0.001, 15.464], [2.01, 3.937, 15.305], [6.0, 0.006, 15.287], [5.738, 3.95, 15.951], [10.726, 3.017, 18.397], [8.072, 2.14, 18.175], [13.342, 1.263, 18.453], [10.773, 5.641, 18.427], [8.114, 4.789, 18.377], [13.375, 3.896, 18.184], [10.716, 0.39, 18.353], [8.072, 7.412, 18.395], [13.345, 6.565, 18.461], [12.051, 2.154, 20.56], [9.405, 1.258, 20.534], [6.788, 0.395, 20.561], [12.046, 4.778, 20.569], [9.385, 3.885, 20.542], [6.767, 3.024, 20.521], [12.037, 7.426, 20.588], [9.4, 6.544, 20.553], [6.754, 5.641, 20.547], [10.723, 3.018, 22.803], [8.082, 2.138, 22.803], [13.365, 1.257, 22.803], [10.723, 5.66, 22.803], [8.082, 4.779, 22.803], [13.365, 3.899, 22.803], [10.723, 0.377, 22.803], [8.082, 7.42, 22.803], [13.365, 6.54, 22.803], [12.044, 2.138, 25.038], [9.403, 1.257, 25.038], [6.761, 0.377, 25.038], [12.044, 4.779, 25.038], [9.403, 3.899, 25.038], [6.761, 3.018, 25.038], [12.044, 7.42, 25.038], [9.403, 6.54, 25.038], [6.761, 5.66, 25.038]]}, "structure_relaxed_by_DFT": {"cell_angstrom": [[7.924, 0.0, 0.0], [0.0, 7.924, 0.0], [0.0, 0.0, 30.538]], "elements": ["K", "K", "K", "K", "F", "F", "F", "F", "Mg", "Mg", "Mg", "Mg", "F", "F", "F", "F", "F", "F", "F", "F", "K", "K", "K", "K", "F", "F", "F", "F", "Mg", "Mg", "Mg", "Mg", "F", "F", "F", "F", "F", "F", "F", "F", "K", "K", "K", "K", "F", "F", "F", "F", "Mg", "Mg", "Mg", "Mg", "F", "F", "F", "F", "F", "F", "F", "F", "W", "W", "W", "W", "W", "W", "W", "W", "W", "W", "W", "W", "W", "W", "W", "W", "W", "W", "W", "W", "W", "W", "W", "W", "W", "W", "W", "W", "W", "W", "W", "W", "W", "W", "W", "W"], "positions_angstrom": [[0.0, 7.924, 5.567], [0.0, 3.962, 5.567], [3.963, 7.924, 5.567], [3.963, 3.962, 5.567], [1.981, 1.981, 5.5], [1.981, 5.943, 5.5], [5.943, 1.981, 5.5], [5.943, 5.943, 5.5], [1.981, 1.981, 7.466], [1.981, 5.943, 7.466], [5.943, 1.981, 7.466], [5.943, 5.943, 7.466], [0.0, 1.981, 7.494], [0.0, 5.943, 7.494], [3.962, 1.981, 7.494], [3.962, 5.943, 7.494], [1.981, 0.0, 7.494], [1.981, 3.962, 7.494], [5.943, 0.0, 7.494], [5.943, 3.962, 7.494], [0.0, 0.0, 9.465], [0.0, 3.962, 9.465], [3.962, 0.0, 9.465], [3.962, 3.962, 9.465], [1.981, 1.981, 9.465], [1.981, 5.943, 9.465], [5.943, 1.981, 9.465], [5.943, 5.943, 9.465], [1.971, 1.974, 11.442], [1.98, 5.949, 11.42], [5.955, 1.994, 11.464], [5.937, 5.932, 11.441], [-0.004, 1.975, 11.413], [-0.007, 5.948, 11.441], [3.967, 1.978, 11.535], [3.961, 5.946, 11.452], [1.986, 0.002, 11.429], [1.986, 3.959, 11.46], [5.936, 0.005, 11.535], [5.936, 3.959, 11.419], [0.0, -0.035, 13.408], [0.053, 3.998, 13.38], [3.934, -0.025, 13.433], [3.935, 3.974, 13.421], [1.819, 1.936, 13.435], [1.944, 5.981, 13.391], [6.123, 2.15, 13.51], [5.945, 5.797, 13.44], [2.026, 1.981, 15.389], [1.947, 5.929, 15.35], [5.902, 1.956, 15.449], [5.914, 5.976, 15.39], [0.018, 2.08, 15.939], [-0.039, 5.833, 15.375], [3.97, 1.966, 15.174], [3.933, 5.96, 15.309], [1.931, 0.007, 15.413], [1.989, 3.942, 15.258], [6.001, 0.013, 15.225], [5.754, 3.964, 15.942], [10.739, 3.005, 18.396], [8.073, 2.134, 18.209], [13.351, 1.271, 18.448], [10.764, 5.643, 18.415], [8.116, 4.779, 18.375], [13.378, 3.906, 18.211], [10.732, 0.366, 18.35], [8.075, 7.415, 18.378], [13.342, 6.568, 18.448], [12.05, 2.151, 20.555], [9.404, 1.258, 20.533], [6.787, 0.387, 20.558], [12.059, 4.777, 20.567], [9.394, 3.889, 20.539], [6.766, 3.021, 20.527], [12.034, 7.424, 20.58], [9.41, 6.541, 20.551], [6.757, 5.647, 20.546], [10.728, 3.019, 22.805], [8.087, 2.138, 22.805], [13.369, 1.258, 22.805], [10.728, 5.66, 22.805], [8.087, 4.78, 22.805], [13.369, 3.899, 22.805], [10.728, 0.377, 22.805], [8.087, 7.421, 22.805], [13.369, 6.541, 22.805], [12.049, 2.138, 25.04], [9.407, 1.258, 25.04], [6.766, 0.377, 25.04], [12.049, 4.78, 25.04], [9.407, 3.899, 25.04], [6.766, 3.019, 25.04], [12.049, 7.421, 25.04], [9.407, 6.541, 25.04], [6.766, 5.66, 25.04]]}, "notes_on_the_results": {"warnings": ["The ceramic's top, from which the height is taken, is at its highest F, and 0.47 Å above the bare face's. Of the atoms in its outer 1 Å, 2 of 8 F have risen by 0.47 Å and 4 of 8 F have sunk by 0.16 to 0.30 Å. The rest have kept their heights within 0.1 Å."]}, "run_times": ["search of a film's placings with PET-MAD (96 atoms): 71 s on 16 vCPUs (AMD EPYC).", "r²SCAN+rVV10 relaxation of a slab, 5 runs (36 to 96 atoms): 17 to 143 s each on 16 vCPUs (AMD EPYC).", "r²SCAN+rVV10 levels of a slab (96 atoms): 76 s on 16 vCPUs (AMD EPYC)."]}